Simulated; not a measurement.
{"formula": "Zr2RuPtSb2", "space_group": "I-42d", "property": "spin–orbit splittings at the band edges", "method": {"name": "r²SCAN with spin–orbit coupling", "program": "dft", "known_error": "In our tests on 11 semiconductors with no atom heavier than tellurium, r²SCAN's split-off energies were typically 5% under the measured ones (in Carrier and Wei, arXiv:cond-mat/0403409), while its gaps are usually too narrow, and its spin splittings have had only one test against measurement (Sakano et al., arXiv:1205.3005)."}, "notes": ["The bands, and so the gap, were made self-consistent with spin–orbit coupling, with no atom moved.", "Coordinates of k are in the reciprocal axes of the conventional cell.", "The remaining notes are on the crystal's structure and ground state.", "The gap in r²SCAN is typically 20 to 30% too narrow, by our tests."], "structure": {"cell": {"a": 6.347, "c": 12.655}, "sites": [["Zr", "8d", 0.2464, 0.25, 0.125], ["Ru", "4a", 0, 0, 0], ["Pt", "4b", 0, 0, 0.5], ["Sb", "8d", 0.7597, 0.25, 0.125]], "relaxed_in": "r²SCAN", "starting_structure": "a calculated one from the Open Quantum Materials Database"}, "values": {"r²SCAN_gap_without_the_coupling_eV": 1.43, "r²SCAN_gap_with_the_coupling_eV": 1.33, "valence_top_at": "Γ", "conduction_bottom_at": "near k = (0, 0, 0.75)", "valence_spin_splitting_meV": 0, "valence_spin_splitting_coefficient_α_eV_Å": "under 0.05", "conduction_spin_splitting_meV": 0}, "ground_state": {"method": "r²SCAN", "program": "dft", "energy_above_hull_meV_per_atom": 0, "magnetic_order": "none"}, "notes_on_the_results": {"notes": ["Without the coupling, the valence edge at Γ has three levels within 14 meV. With it, the second pair of levels there lies 6.3 meV lower than the first, and the third 321 meV lower. The closest fit to one threefold level has a split-off energy of 318 meV. That doesn't count as a value, since without the coupling another level lies 445 meV lower, and the coupling here may be strong enough to mingle the two.", "Without the coupling, the conduction edge isn't a threefold level that lies clear of the other bands, so it gets no split-off energy.", "Spins at the valence edge: the band's two branches lie within 1 meV of each other. Near Γ they have no splitting that is linear in k, or one with a coefficient under 0.05 eV Å. The fit gives about 0.045, which is too small to be resolved here.", "Spins at the conduction edge: the band's two branches lie within 1 meV of each other. The edge lies 0.124 Å⁻¹ from the zone-boundary point k = (0, 0, 1), where time reversal makes them meet, and 26 meV lower than the band there. That is more than the splitting, so the edge has been moved by something else, and no linear coefficient describes it."]}, "run_times": {"this_property": ["r²SCAN+SOC single point with band energies (12 atoms, 36 k-points, with a search for the band edges over many further k-points): 45 s on 16 vCPUs (AMD EPYC)."]}}